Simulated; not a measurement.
{"material": "In₀.₃₁₂₅Ga₀.₆₈₇₅P/Zn₀.₈₇₅Mg₀.₁₂₅Se on In₀.₃₁₂₅Ga₀.₆₈₇₅P(110)", "family": "junctions between semiconductors of different families", "design": {"substrate": "In0.3125Ga0.6875P", "face": "110", "first": "In0.3125Ga0.6875P", "second": "Zn0.875Mg0.125Se"}, "junction": "In₀.₃₁₂₅Ga₀.₆₈₇₅P/Zn₀.₈₇₅Mg₀.₁₂₅Se on In₀.₃₁₂₅Ga₀.₆₈₇₅P(110)", "substrate": "In0.3125Ga0.6875P", "face": "110", "method": "VASP. Each layer is strained to the substrate's lattice and relaxed in r²SCAN+rVV10. Its band edges are HSE06's, plus the shift that spin–orbit coupling gives the valence edge in r²SCAN. A superlattice of the two, relaxed in r²SCAN, lines them up. An alloy's conduction edge is the centre of its lowest unfolded valley. Its valence edge comes from the centre of its cell's three top levels, split again by the standard three-band formula, with its parents' calculated splitting under this strain and the cell's own strength of spin–orbit coupling.", "check_against_measurements": {"summary": "Against 14 measured junctions between families, the barrier for holes missed by 0.38 eV on average and by up to 0.75. Ten have germanium or its tin alloy as one side, six of them from one laboratory, and all ten steps came out too large in size. Only two join a III–V to a II–VI, and both came out about 0.2 eV too small. The other two, with silicon and copper chloride, came out 0.6 eV too small, and silicon-rich layers were left out of these rules after that was seen. Ten were measured on (001), where the offset depends on the interface's make-up, and all were calculated on (110). Barriers for electrons missed by 0.34 on average, their changes were no better than predicting none, and the gaps weren't scored.", "properties": {"barrier for holes": {"bar": "missed, with values 0.38 eV off on average against a bar of 0.34, though its error in a change is 0.17 where predicting no change has 0.49", "least_change_taken_as_resolved": "0.65 eV"}}, "failed": {"barrier for electrons": "an error in a change of 0.34 eV, against a bar of 0.17 and 0.33 for predicting no change"}}, "limits": "The atoms are at rest and the interfaces abrupt. Each layer is taken as coherent and uniform, whether or not it could be grown so. This method's gaps are mostly too small, by up to about 0.3 eV in cubic III–V compounds, 0.5 in cubic II–VI ones and 0.9 in ZnO, so it can close a narrow gap that is really open. Real interfaces between families mix and dope each other, which is left out. Against the centre of the top levels in cells of 256 atoms, in r²SCAN without spin–orbit coupling, an alloy's valence edge was mostly within 0.04 eV, but up to 0.12 too low in alloys of very unlike anions, whose highest, partly localised level lay up to 0.18 above it. The small cell also mixes the valleys, so the conduction edge can lie 0.3 eV above the cell's lowest level, and is then uncertain by about 0.1.", "definition": "A barrier is the step in energy that a carrier meets in passing from the first layer into the second, as the mean of the superlattice's two interfaces. For electrons it is the second layer's conduction edge less the first's, and for holes the first layer's valence edge less the second's.", "barriers_eV": {"HSE06": {"electrons": -0.206, "holes": 0.553}, "HSE06 with spin–orbit coupling": {"electrons": -0.206, "holes": 0.482}}, "alignment_as_calculated": "of type II, with electrons in the second layer and holes in the first, whose edges lie 1.94 eV apart, though its smaller barrier is near enough to zero for the method's error to change the type", "first_layer": {"material": "In0.3125Ga0.6875P", "cell": "one special quasirandom structure of 32 atoms", "unstrained_a_by_Vegards_law_A": 5.576, "mean_strain_in_plane_percent": 0.0, "strain_along_growth_axis_percent": -0.03, "mean_tensile_stress_in_plane_GPa": -0.0, "mean_bond_lengths_A": {"Ga–P": 2.373, "In–P": 2.512}, "band_gap_eV": {"HSE06": 2.177, "HSE06 with spin–orbit coupling": 2.149}, "HSE06_valleys_above_conduction_edge_eV": {"Γ": [0.0], "Δ": [0.1, 0.1, 0.02], "X": [0.1, 0.1, 0.03], "L": [0.15, 0.13, 0.13, 0.12]}, "splitting_of_top_two_valence_bands_from_its_parents_under_this_strain_eV": 0.0, "small_cells_own_highest_level_above_the_valence_edge_eV": 0.019, "structure_before_relaxing": {"cell_A": [[7.886, 0.0, 0.0], [0.0, 11.152, 0.0], [0.0, 0.0, 7.886]], "symbols": ["In", "P", "Ga", "P", "In", "P", "In", "P", "Ga", "P", "In", "P", "Ga", "P", "Ga", "P", "In", "P", "Ga", "P", "Ga", "P", "Ga", "P", "Ga", "P", "Ga", "P", "Ga", "P", "Ga", "P"], "positions_A": [[0.0, 0.0, 0.986], [0.0, 1.394, 2.957], [1.971, 2.788, 2.957], [1.971, 4.182, 0.986], [0.0, 0.0, 4.929], [0.0, 1.394, 6.9], [1.971, 2.788, 6.9], [1.971, 4.182, 4.929], [0.0, 5.576, 0.986], [0.0, 6.97, 2.957], [1.971, 8.364, 2.957], [1.971, 9.758, 0.986], [0.0, 5.576, 4.929], [0.0, 6.97, 6.9], [1.971, 8.364, 6.9], [1.971, 9.758, 4.929], [3.943, 0.0, 0.986], [3.943, 1.394, 2.957], [5.914, 2.788, 2.957], [5.914, 4.182, 0.986], [3.943, 0.0, 4.929], [3.943, 1.394, 6.9], [5.914, 2.788, 6.9], [5.914, 4.182, 4.929], [3.943, 5.576, 0.986], [3.943, 6.97, 2.957], [5.914, 8.364, 2.957], [5.914, 9.758, 0.986], [3.943, 5.576, 4.929], [3.943, 6.97, 6.9], [5.914, 8.364, 6.9], [5.914, 9.758, 4.929]]}, "structure_after_relaxing": {"cell_A": [[7.886, 0.0, 0.0], [0.0, 11.152, 0.0], [0.0, 0.0, 7.883]], "symbols": ["In", "P", "Ga", "P", "In", "P", "In", "P", "Ga", "P", "In", "P", "Ga", "P", "Ga", "P", "In", "P", "Ga", "P", "Ga", "P", "Ga", "P", "Ga", "P", "Ga", "P", "Ga", "P", "Ga", "P"], "positions_A": [[-0.04, -0.001, 0.995], [0.005, 1.577, 2.958], [1.991, 2.878, 2.976], [1.982, 4.293, 1.078], [-0.031, -0.001, 4.921], [-0.107, 1.51, 6.9], [1.995, 2.864, 6.885], [1.973, 4.317, 4.839], [-0.036, 5.575, 0.984], [-0.106, 6.884, 2.968], [1.984, 8.29, 2.976], [1.969, 9.667, 0.886], [-0.034, 5.577, 4.925], [0.001, 6.941, 6.88], [1.99, 8.291, 6.875], [2.07, 9.761, 5.021], [3.979, -0.0, 0.992], [3.944, 1.483, 3.051], [5.898, 2.866, 2.974], [5.895, 4.187, 0.971], [3.984, -0.002, 4.926], [4.055, 1.415, 6.804], [5.894, 2.864, 6.881], [5.911, 4.211, 4.941], [3.971, 5.574, 0.984], [4.045, 6.861, 2.957], [5.895, 8.278, 2.973], [5.912, 9.553, 0.998], [3.974, 5.575, 4.927], [3.943, 6.917, 6.894], [5.897, 8.28, 6.879], [5.825, 9.645, 4.911]]}}, "second_layer": {"material": "Zn0.875Mg0.125Se", "cell": "one special quasirandom structure of 32 atoms", "unstrained_a_by_Vegards_law_A": 5.683, "mean_strain_in_plane_percent": -1.88, "strain_along_growth_axis_percent": 1.61, "mean_tensile_stress_in_plane_GPa": -2.2, "mean_bond_lengths_A": {"Mg–Se": 2.515, "Zn–Se": 2.434}, "band_gap_eV": {"HSE06": 2.525, "HSE06 with spin–orbit coupling": 2.424}, "HSE06_valleys_above_conduction_edge_eV": {"Γ": [0.0], "L": [1.35, 1.34, 1.04, 1.06], "X": [1.22, 1.23, 1.05], "Δ": [1.35, 1.36, 1.19]}, "splitting_of_top_two_valence_bands_from_its_parents_under_this_strain_eV": 0.116, "small_cells_own_highest_level_above_the_valence_edge_eV": 0.0, "structure_before_relaxing": {"cell_A": [[7.886, 0.0, 0.0], [0.0, 11.152, 0.0], [0.0, 0.0, 8.129]], "symbols": ["Zn", "Se", "Zn", "Se", "Zn", "Se", "Zn", "Se", "Zn", "Se", "Zn", "Se", "Zn", "Se", "Zn", "Se", "Zn", "Se", "Zn", "Se", "Mg", "Se", "Zn", "Se", "Zn", "Se", "Zn", "Se", "Zn", "Se", "Mg", "Se"], "positions_A": [[0.0, 0.0, 1.016], [0.0, 1.394, 3.048], [1.971, 2.788, 3.048], [1.971, 4.182, 1.016], [0.0, 0.0, 5.081], [0.0, 1.394, 7.113], [1.971, 2.788, 7.113], [1.971, 4.182, 5.081], [0.0, 5.576, 1.016], [0.0, 6.97, 3.048], [1.971, 8.364, 3.048], [1.971, 9.758, 1.016], [0.0, 5.576, 5.081], [0.0, 6.97, 7.113], [1.971, 8.364, 7.113], [1.971, 9.758, 5.081], [3.943, 0.0, 1.016], [3.943, 1.394, 3.048], [5.914, 2.788, 3.048], [5.914, 4.182, 1.016], [3.943, 0.0, 5.081], [3.943, 1.394, 7.113], [5.914, 2.788, 7.113], [5.914, 4.182, 5.081], [3.943, 5.576, 1.016], [3.943, 6.97, 3.048], [5.914, 8.364, 3.048], [5.914, 9.758, 1.016], [3.943, 5.576, 5.081], [3.943, 6.97, 7.113], [5.914, 8.364, 7.113], [5.914, 9.758, 5.081]]}, "structure_after_relaxing": {"cell_A": [[7.886, 0.0, 0.0], [0.0, 11.152, 0.0], [0.0, 0.0, 8.167]], "symbols": ["Zn", "Se", "Zn", "Se", "Zn", "Se", "Zn", "Se", "Zn", "Se", "Zn", "Se", "Zn", "Se", "Zn", "Se", "Zn", "Se", "Zn", "Se", "Mg", "Se", "Zn", "Se", "Zn", "Se", "Zn", "Se", "Zn", "Se", "Mg", "Se"], "positions_A": [[0.012, 0.04, 1.038], [0.01, 1.399, 3.067], [1.961, 2.833, 3.05], [1.963, 4.167, 1.025], [0.019, 0.029, 5.091], [0.001, 1.375, 7.145], [1.96, 2.82, 7.16], [1.971, 4.147, 5.1], [0.008, 5.581, 1.03], [0.001, 6.931, 3.055], [1.962, 8.362, 3.052], [1.969, 9.74, 1.024], [0.008, 5.573, 5.092], [0.042, 6.884, 7.149], [1.959, 8.355, 7.164], [1.925, 9.681, 5.109], [3.928, 0.036, 1.039], [3.938, 1.449, 3.005], [5.928, 2.829, 3.05], [5.922, 4.18, 1.022], [3.933, 0.041, 5.093], [3.943, 1.425, 7.209], [5.927, 2.822, 7.161], [5.914, 4.16, 5.105], [3.933, 5.577, 1.032], [3.942, 6.945, 3.061], [5.924, 8.358, 3.04], [5.914, 9.793, 1.078], [3.933, 5.575, 5.093], [3.894, 6.897, 7.147], [5.919, 8.385, 7.146], [5.966, 9.739, 5.032]]}}, "superlattice_before_relaxing": {"cell_A": [[7.886, 0.0, 0.0], [0.0, 11.152, 0.0], [0.0, 0.0, 32.099]], "symbols": ["In", "P", "Ga", "P", "In", "P", "In", "P", "Ga", "P", "In", "P", "Ga", "P", "Ga", "P", "In", "P", "Ga", "P", "Ga", "P", "Ga", "P", "Ga", "P", "Ga", "P", "Ga", "P", "Ga", "P", "In", "P", "Ga", "P", "In", "P", "In", "P", "Ga", "P", "In", "P", "Ga", "P", "Ga", "P", "In", "P", "Ga", "P", "Ga", "P", "Ga", "P", "Ga", "P", "Ga", "P", "Ga", "P", "Ga", "P", "Zn", "Se", "Zn", "Se", "Zn", "Se", "Zn", "Se", "Zn", "Se", "Zn", "Se", "Zn", "Se", "Zn", "Se", "Zn", "Se", "Zn", "Se", "Mg", "Se", "Zn", "Se", "Zn", "Se", "Zn", "Se", "Zn", "Se", "Mg", "Se", "Zn", "Se", "Zn", "Se", "Zn", "Se", "Zn", "Se", "Zn", "Se", "Zn", "Se", "Zn", "Se", "Zn", "Se", "Zn", "Se", "Zn", "Se", "Mg", "Se", "Zn", "Se", "Zn", "Se", "Zn", "Se", "Zn", "Se", "Mg", "Se"], "positions_A": [[7.846, 11.151, 0.995], [0.005, 1.577, 2.958], [1.991, 2.878, 2.976], [1.982, 4.293, 1.078], [7.855, 11.151, 4.921], [7.778, 1.51, 6.9], [1.995, 2.864, 6.885], [1.973, 4.317, 4.839], [7.85, 5.575, 0.984], [7.779, 6.884, 2.968], [1.984, 8.29, 2.976], [1.969, 9.667, 0.886], [7.852, 5.577, 4.925], [0.001, 6.941, 6.88], [1.99, 8.291, 6.875], [2.07, 9.761, 5.021], [3.979, 11.152, 0.992], [3.944, 1.483, 3.051], [5.898, 2.866, 2.974], [5.895, 4.187, 0.971], [3.984, 11.15, 4.926], [4.055, 1.415, 6.804], [5.894, 2.864, 6.881], [5.911, 4.211, 4.941], [3.971, 5.574, 0.984], [4.045, 6.861, 2.957], [5.895, 8.278, 2.973], [5.912, 9.553, 0.998], [3.974, 5.575, 4.927], [3.943, 6.917, 6.894], [5.897, 8.28, 6.879], [5.825, 9.645, 4.911], [7.846, 11.151, 8.878], [0.005, 1.577, 10.841], [1.991, 2.878, 10.859], [1.982, 4.293, 8.961], [7.855, 11.151, 12.804], [7.778, 1.51, 14.783], [1.995, 2.864, 14.768], [1.973, 4.317, 12.722], [7.85, 5.575, 8.867], [7.779, 6.884, 10.851], [1.984, 8.29, 10.859], [1.969, 9.667, 8.769], [7.852, 5.577, 12.808], [0.001, 6.941, 14.763], [1.99, 8.291, 14.758], [2.07, 9.761, 12.904], [3.979, 11.152, 8.875], [3.944, 1.483, 10.934], [5.898, 2.866, 10.857], [5.895, 4.187, 8.854], [3.984, 11.15, 12.809], [4.055, 1.415, 14.687], [5.894, 2.864, 14.764], [5.911, 4.211, 12.824], [3.971, 5.574, 8.867], [4.045, 6.861, 10.84], [5.895, 8.278, 10.856], [5.912, 9.553, 8.881], [3.974, 5.575, 12.81], [3.943, 6.917, 14.777], [5.897, 8.28, 14.762], [5.825, 9.645, 12.794], [0.012, 0.04, 16.804], [0.01, 1.399, 18.833], [1.961, 2.833, 18.816], [1.963, 4.167, 16.791], [0.019, 0.029, 20.857], [0.001, 1.375, 22.911], [1.96, 2.82, 22.926], [1.971, 4.147, 20.866], [0.008, 5.581, 16.796], [0.001, 6.931, 18.821], [1.962, 8.362, 18.818], [1.969, 9.74, 16.79], [0.008, 5.573, 20.858], [0.042, 6.884, 22.915], [1.959, 8.355, 22.93], [1.925, 9.681, 20.875], [3.928, 0.036, 16.805], [3.938, 1.449, 18.771], [5.928, 2.829, 18.816], [5.922, 4.18, 16.788], [3.933, 0.041, 20.859], [3.943, 1.425, 22.975], [5.927, 2.822, 22.927], [5.914, 4.16, 20.871], [3.933, 5.577, 16.798], [3.942, 6.945, 18.827], [5.924, 8.358, 18.806], [5.914, 9.793, 16.844], [3.933, 5.575, 20.859], [3.894, 6.897, 22.913], [5.919, 8.385, 22.912], [5.966, 9.739, 20.798], [0.012, 0.04, 24.971], [0.01, 1.399, 27.0], [1.961, 2.833, 26.982], [1.963, 4.167, 24.957], [0.019, 0.029, 29.024], [0.001, 1.375, 31.078], [1.96, 2.82, 31.092], [1.971, 4.147, 29.033], [0.008, 5.581, 24.963], [0.001, 6.931, 26.988], [1.962, 8.362, 26.984], [1.969, 9.74, 24.956], [0.008, 5.573, 29.024], [0.042, 6.884, 31.081], [1.959, 8.355, 31.097], [1.925, 9.681, 29.042], [3.928, 0.036, 24.971], [3.938, 1.449, 26.938], [5.928, 2.829, 26.983], [5.922, 4.18, 24.954], [3.933, 0.041, 29.026], [3.943, 1.425, 31.141], [5.927, 2.822, 31.093], [5.914, 4.16, 29.038], [3.933, 5.577, 24.965], [3.942, 6.945, 26.994], [5.924, 8.358, 26.973], [5.914, 9.793, 25.011], [3.933, 5.575, 29.026], [3.894, 6.897, 31.08], [5.919, 8.385, 31.079], [5.966, 9.739, 28.964]]}, "superlattice_after_relaxing": {"cell_A": [[7.886, 0.0, 0.0], [0.0, 11.152, 0.0], [0.0, 0.0, 32.099]], "symbols": ["In", "P", "Ga", "P", "In", "P", "In", "P", "Ga", "P", "In", "P", "Ga", "P", "Ga", "P", "In", "P", "Ga", "P", "Ga", "P", "Ga", "P", "Ga", "P", "Ga", "P", "Ga", "P", "Ga", "P", "In", "P", "Ga", "P", "In", "P", "In", "P", "Ga", "P", "In", "P", "Ga", "P", "Ga", "P", "In", "P", "Ga", "P", "Ga", "P", "Ga", "P", "Ga", "P", "Ga", "P", "Ga", "P", "Ga", "P", "Zn", "Se", "Zn", "Se", "Zn", "Se", "Zn", "Se", "Zn", "Se", "Zn", "Se", "Zn", "Se", "Zn", "Se", "Zn", "Se", "Zn", "Se", "Mg", "Se", "Zn", "Se", "Zn", "Se", "Zn", "Se", "Zn", "Se", "Mg", "Se", "Zn", "Se", "Zn", "Se", "Zn", "Se", "Zn", "Se", "Zn", "Se", "Zn", "Se", "Zn", "Se", "Zn", "Se", "Zn", "Se", "Zn", "Se", "Mg", "Se", "Zn", "Se", "Zn", "Se", "Zn", "Se", "Zn", "Se", "Mg", "Se"], "positions_A": [[7.87, 11.186, 1.031], [0.007, 1.625, 2.972], [1.99, 2.917, 2.996], [1.974, 4.204, 1.021], [7.849, 11.178, 4.93], [7.776, 1.539, 6.918], [1.991, 2.897, 6.896], [1.97, 4.365, 4.853], [7.873, 5.486, 1.141], [7.787, 6.94, 2.998], [1.986, 8.357, 2.951], [1.97, 9.711, 0.845], [7.854, 5.63, 4.957], [0.001, 6.987, 6.909], [1.989, 8.336, 6.895], [2.07, 9.794, 5.032], [3.953, 11.177, 1.112], [3.938, 1.54, 3.119], [5.898, 2.904, 3.02], [5.912, 4.178, 1.015], [3.982, 11.183, 4.972], [4.055, 1.455, 6.841], [5.897, 2.904, 6.907], [5.912, 4.261, 4.974], [3.954, 5.485, 1.087], [4.037, 6.904, 2.961], [5.893, 8.341, 2.988], [5.913, 9.657, 1.063], [3.971, 5.626, 4.944], [3.941, 6.96, 6.917], [5.896, 8.32, 6.912], [5.82, 9.672, 4.952], [7.848, 11.197, 8.919], [0.005, 1.624, 10.889], [1.988, 2.932, 10.883], [1.98, 4.329, 8.975], [7.852, 11.22, 12.879], [7.789, 1.44, 14.965], [1.994, 2.776, 14.735], [1.973, 4.342, 12.772], [7.853, 5.613, 8.883], [7.78, 6.907, 10.867], [1.982, 8.321, 10.889], [1.968, 9.705, 8.799], [7.855, 5.615, 12.835], [0.002, 7.03, 14.734], [1.996, 8.325, 14.708], [2.069, 9.834, 12.913], [3.975, 11.194, 8.917], [3.943, 1.542, 10.962], [5.902, 2.916, 10.881], [5.898, 4.229, 8.878], [3.982, 11.213, 12.834], [4.054, 1.352, 14.789], [5.906, 2.772, 14.735], [5.917, 4.228, 12.871], [3.969, 5.611, 8.885], [4.044, 6.884, 10.865], [5.897, 8.306, 10.861], [5.911, 9.596, 8.904], [3.977, 5.609, 12.846], [3.945, 6.985, 14.774], [5.894, 8.308, 14.651], [5.824, 9.722, 12.76], [-0.022, 0.002, 16.767], [0.006, 1.337, 18.827], [1.961, 2.779, 18.816], [1.97, 4.276, 16.889], [0.013, -0.009, 20.852], [0.001, 1.339, 22.896], [1.962, 2.779, 22.918], [1.975, 4.095, 20.862], [-0.016, 5.694, 16.646], [-0.004, 6.879, 18.804], [1.957, 8.305, 18.827], [1.973, 9.696, 16.789], [0.008, 5.516, 20.835], [0.037, 6.841, 22.888], [1.961, 8.302, 22.897], [1.927, 9.655, 20.859], [3.965, 0.005, 16.665], [3.942, 1.386, 18.69], [5.931, 2.779, 18.777], [5.912, 4.197, 16.766], [3.926, 0.025, 20.81], [3.945, 1.382, 22.94], [5.928, 2.781, 22.903], [5.914, 4.104, 20.839], [3.959, 5.689, 16.706], [3.947, 6.911, 18.837], [5.928, 8.301, 18.786], [5.913, 9.654, 16.745], [3.938, 5.521, 20.846], [3.902, 6.854, 22.893], [5.921, 8.346, 22.876], [5.954, 9.713, 20.76], [0.01, -0.012, 24.932], [0.007, 1.346, 26.953], [1.96, 2.778, 26.964], [1.963, 4.131, 24.947], [0.017, -0.024, 28.968], [-0.004, 1.463, 30.919], [1.956, 2.937, 31.166], [1.971, 4.114, 28.996], [0.004, 5.548, 24.949], [-0.003, 6.908, 26.972], [1.961, 8.333, 26.951], [1.971, 9.695, 24.917], [0.01, 5.523, 28.991], [0.053, 6.78, 31.109], [1.96, 8.319, 31.104], [1.922, 9.622, 29.017], [3.931, -0.009, 24.935], [3.937, 1.391, 26.912], [5.926, 2.778, 26.962], [5.921, 4.138, 24.934], [3.92, -0.002, 29.005], [3.947, 1.507, 31.039], [5.929, 2.934, 31.148], [5.912, 4.137, 28.995], [3.937, 5.54, 24.95], [3.942, 6.922, 26.971], [5.921, 8.337, 26.967], [5.912, 9.743, 24.981], [3.93, 5.526, 28.979], [3.893, 6.81, 31.076], [5.93, 8.305, 31.1], [5.957, 9.686, 28.988]]}, "run_times": ["r²SCAN+rVV10 relaxation of a strained layer in VASP, 2 runs (32 atoms): 1,666 to 2,270 s each on 16 vCPUs (AMD EPYC, Intel Xeon).", "r²SCAN and HSE06 levels of a strained layer in VASP, 2 runs (32 atoms): 1,214 to 1,346 s each on 16 vCPUs (Intel Xeon).", "r²SCAN levels of a strained layer, without and with spin–orbit coupling, in VASP, 2 runs (32 atoms): 573 to 753 s each on 16 vCPUs (AMD EPYC).", "r²SCAN relaxation of the superlattice in VASP (128 atoms): 6,563 s on 60 vCPUs (Intel Xeon)."]}